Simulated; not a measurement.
{"formula": "PdGa3Sn", "space_group": "P2_1/m", "property": "relaxed structure and formation energy", "method": {"name": "r²SCAN", "program": "dft", "known_error": "On alloys and other crystals with few anions or none in our tests, it missed measured formation enthalpies by 0.05 eV per atom and volumes by 1.5% on average. Its competing phases and elements may have used any of our builds. Put on one zero, their energies agreed within 0.13 meV per atom in nine of ten, but about one magnetic run in fifty ended in another state."}, "notes": ["A learned potential took the relaxation's first steps, and DFT finished it. No distortion of lower symmetry was looked for, except any that an order of spins or orbitals brings, so the crystal may be unstable against one.", "The values with spin–orbit coupling rest on a further run, with no atom moved. All the others leave it out.", "The hull is built from a list of measured and predicted phases of these elements, in the same method. Most of those were relaxed by a learned potential and then loosely by DFT, which in a few left the potential's cell as it was.", "In our tests the cohesive energies of 22 transition metals missed by 0.4 eV per atom on average, and a compound carries its elements' errors in proportion.", "The states at the Fermi level are averaged over about 0.1 eV.", "A label such as Ga1 counts that element's sites, in the structure's order.", "The formation energy is relative to fcc Pd (ferromagnetic in r²SCAN, unlike the real metal; the moments lower that metal by about 10 meV per Pd atom), α-Ga and grey Sn.", "Our list of phases has no other structure of this formula, so none was compared.", "r²SCAN puts grey tin, the reference for Sn, about 0.1 eV per atom too far below white tin, the metal (against the real difference in Mehl et al., arXiv:2010.07168). So a metal's formation energy can be about 0.1 eV too high for each Sn atom, as our fit to measured intermetallics also finds, with a wide scatter. That changes its energy above the hull only where elemental Sn is a competing phase."], "structure": {"cell": {"a": 6.345, "b": 3.944, "c": 8.004, "beta": 111.85}, "sites": [["Pd", "2e", 0.0043, 0.25, 0.2513], ["Ga", "2e", 0.1442, 0.25, 0.9822], ["Ga", "2e", 0.1581, 0.25, 0.6043], ["Ga", "2e", 0.5788, 0.25, 0.1513], ["Sn", "2e", 0.6447, 0.25, 0.6504]], "relaxed_in": "r²SCAN", "before_relaxation": {"source": "a calculated one from the Alexandria database", "space_group": "P2_1/m", "cell": {"a": 6.541, "b": 3.935, "c": 8.056, "beta": 111.68}, "sites": [["Pd", "2e", 0.0025, 0.25, 0.2499], ["Ga", "2e", 0.149, 0.25, 0.9845], ["Ga", "2e", 0.163, 0.25, 0.6024], ["Ga", "2e", 0.5817, 0.25, 0.1486], ["Sn", "2e", 0.6508, 0.25, 0.6526]]}}, "values": {"formation_energy_eV_per_atom": -0.179, "energy_above_hull_meV_per_atom": 99, "cohesive_energy_eV_per_atom": 3.35, "band_gap_eV": 0.0, "states_at_fermi_level_per_eV_per_atom": 0.31, "unenhanced_sommerfeld_coefficient_mJ_per_K2_per_mol_of_atoms": 0.73, "density_g_per_cm3": 7.76, "volume_Å3_per_atom": 18.59, "magnetic_order": "none", "formation_energy_with_spin_orbit_eV_per_atom": -0.177, "band_gap_with_spin_orbit_eV": 0.0, "states_at_fermi_level_with_spin_orbit_per_eV_per_atom": 0.31, "dimensions_of_bonding": 3, "is_polar": false, "nearest_neighbours_Å": {"Pd–Ga": 2.51, "Ga–Ga": 2.58, "Pd–Sn": 2.86}, "neighbours": {"Pd": "7 Ga at 2.51 to 2.68 Å and 2 Sn at 2.86 Å", "Ga1": "6 Ga at 2.58 to 3.09 Å, 3 Pd (1 at 2.62 and 2 at 2.64 Å) and 3 Sn (1 at 3.29 and 2 at 3.38 Å)", "Ga2": "3 Pd (1 at 2.62 and 2 at 2.68 Å), 5 Ga (2 at 2.84, 2 at 2.87 and 1 at 3.06 Å) and 4 Sn (1 at 2.97, 2 at 3.39 and 1 at 3.41 Å) [distorted cuboctahedron]", "Ga3": "1 Pd at 2.51 Å, 7 Ga at 2.58 to 3.09 Å and 2 Sn at 3.18 Å", "Sn": "2 Pd at 2.86 Å, 9 Ga at 2.97 to 3.41 Å and 2 Sn at 3.13 Å"}, "shortest_distances_of_other_pairs_Å": {"Pd–Pd": 3.94}, "lowest_mixture_of_other_formulas": [{"formula": "Pd3Ga7", "space_group": "Im-3m", "share_of_atoms": 0.667, "formation_energy_eV_per_atom": -0.418, "structure_is_from": "the Materials Project"}, {"formula": "Sn", "share_of_atoms": 0.2}, {"formula": "Ga", "share_of_atoms": 0.133}], "energy_above_that_mixture_meV_per_atom": 99}, "notes_on_the_results": {"notes": ["No lower state came from starting with parallel or opposed spins."]}, "run_times": {"relaxation_and_ground_state": ["The learned potential PET-MAD, first guess at the structure, which DFT may not use (10 atoms): 15 s on 4 vCPUs (AMD EPYC).", "r²SCAN single point, 5 runs (10 atoms): from 12 s (180 k-points, light settings) to 14 s (210 k-points, light settings) on 4 vCPUs (AMD EPYC), summing to 67 s.", "r²SCAN single point, 8 runs: from 8 s (10 atoms, 180 k-points, spin-polarised, light settings) to 19 s (20 atoms, 105 k-points, spin-polarised, light settings) on 16 vCPUs (AMD EPYC), summing to 1.8 min.", "r²SCAN relaxation, 2 runs (10 atoms): 19 s (200 k-points, 8 steps) and 24 s (480 k-points, 6 steps) on 16 vCPUs (AMD EPYC).", "r²SCAN single point with band energies (10 atoms, 240 k-points, bands at 324 k-points): 19 s on 16 vCPUs (AMD EPYC).", "r²SCAN single point with density of states (10 atoms, 96 k-points, 768-point k-mesh for the density of states): 12 s on 16 vCPUs (AMD EPYC).", "r²SCAN+SOC single point with density of states (10 atoms, 96 k-points, 768-point k-mesh for the density of states): 46 s on 16 vCPUs (AMD EPYC).", "Together these used 66 vCPU-minutes."]}}